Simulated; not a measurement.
{"formula": "Zn4SeS3", "space_group": "P-43m", "property": "a dopant's or impurity's charge states, levels and formation energy", "of": {"defect": "interstitial W"}, "series": ["Guests between the atoms in Zn4SeS3 (P-43m)", "W between the atoms in different crystals"], "results": {"r²SCAN": {"method": {"name": "r²SCAN supercell at one k-point, searched from several starting structures in PBEsol, with more supplied afterwards, corrected for its size, and set against HSE06's band edges, with the energies of the states that are stable or nearly so from a larger supercell of 96 atoms", "program": "VASP 6.6.1 for the supercells and the alignment of the band edges, and our DFT code for the host's permittivities, gap in HSE06 and competing phases, with our own scripts for the search, the relaxations and the size correction", "known_error": "As it's run here, against 10 measured levels of interstitials (all in Si or Ge), this method was 0.08 eV off on average, or 7% of the gap (18% at worst), where guessing mid-gap is 27% off. Any that it didn't find in the gap (2) count as at its edge. That passed our mark. As it's run here, against 33 measured levels of 4d and 5d metals on a site (21 in Si or Ge), this method was 0.18 eV off on average, or 14% of the gap (35% at worst), and mostly too high, where guessing mid-gap is 26% off. Any that it didn't find in the gap (5) count as at its edge. That passed our mark. The tests of the method as it's run here weren't blind: the calculation, and our rules for which values count, were refined after results on those cases had been seen, though nothing was fitted to them. Formation energies were checked only for 8 interstitial 3d metals in Si, and were 0.43 eV (16%) from measured ones on average, and mostly too low.", "formation_energies": "They are VASP's, all lowered by 0.10 eV, which is our DFT code's difference from it on single points at a charge of +2, each with its own elements. That is because VASP's PAW files here are lighter."}, "values": {"host_band_gap_in_HSE06_eV": 3.03, "stable_charges": [4, 3, 2, 1, 0, -1], "transition_levels": [{"charges": "+4/+3", "above_valence_band_eV": 0.06, "below_conduction_band_eV": 2.97}, {"charges": "+3/+2", "above_valence_band_eV": 0.96, "below_conduction_band_eV": 2.07}, {"charges": "+2/+1", "above_valence_band_eV": 1.7, "below_conduction_band_eV": 1.33}, {"charges": "+1/0", "above_valence_band_eV": 2.45, "below_conduction_band_eV": 0.59}, {"charges": "0/-1", "above_valence_band_eV": 2.74, "below_conduction_band_eV": 0.29}], "formation_energy_with_fermi_level_at_valence_band_top_eV": {"+4": 1.35, "+3": 1.41, "+2": 2.38, "+1": 4.08, "0": 6.53, "-1": 9.27, "-2": 12.95}, "formation_energy_with_fermi_level_in_mid_gap_eV": 5.41, "growth_for_these_energies": {"favours_the_defect": "most", "chemical_potentials_from_elements_at_0_K_eV": {"W": 0.0}, "in_equilibrium_with": ["elemental W"]}, "unpaired_electrons": {"+4": 2, "+3": 3, "+2": 2, "+1": 1, "0": 0, "-1": 3}, "capture_of_a_carrier": {"charge_before": 1, "captures": "hole", "zero_phonon_line_eV": 1.7, "relaxation_energy_eV": 0.31, "mean_phonon_energy_meV": 26, "huang_rhys_factor": 11.9, "classical_barrier_to_nonradiative_capture_eV": 1.53, "emission_peak_if_radiative_eV": 1.39, "emission_width_at_300_K_eV": 0.31}}, "bader_charges": {"method": "Bader's partition of r²SCAN's density in our DFT code, on VASP's structures and spins, in units of e. They are usually much smaller than formal charges.", "by_the_cell's_charge": {"+4": {"guest": 1.58, "nearest_neighbours": [{"element": "Se", "count": 1, "mean_charge": -0.73, "in_the_perfect_crystal": -0.84}, {"element": "S", "count": 3, "mean_charge": -0.87, "in_the_perfect_crystal": -0.97}]}, "+3": {"guest": 1.3, "nearest_neighbours": [{"element": "Zn", "count": 4, "mean_charge": 0.93, "in_the_perfect_crystal": 0.93}, {"element": "Se", "count": 2, "mean_charge": -0.8, "in_the_perfect_crystal": -0.84}, {"element": "S", "count": 4, "mean_charge": -0.95, "in_the_perfect_crystal": -0.97}]}, "+2": {"guest": 1.01, "nearest_neighbours": [{"element": "Zn", "count": 4, "mean_charge": 0.91, "in_the_perfect_crystal": 0.93}, {"element": "Se", "count": 2, "mean_charge": -0.82, "in_the_perfect_crystal": -0.84}, {"element": "S", "count": 4, "mean_charge": -0.96, "in_the_perfect_crystal": -0.97}]}, "+1": {"guest": 0.75, "nearest_neighbours": [{"element": "Zn", "count": 4, "mean_charge": 0.88, "in_the_perfect_crystal": 0.93}, {"element": "Se", "count": 2, "mean_charge": -0.84, "in_the_perfect_crystal": -0.84}, {"element": "S", "count": 4, "mean_charge": -0.98, "in_the_perfect_crystal": -0.97}]}, "0": {"guest": 0.91, "nearest_neighbours": [{"element": "Zn", "count": 4, "mean_charge": 0.69, "in_the_perfect_crystal": 0.93}, {"element": "Se", "count": 1, "mean_charge": -0.86, "in_the_perfect_crystal": -0.84}, {"element": "S", "count": 3, "mean_charge": -0.96, "in_the_perfect_crystal": -0.97}]}, "−1": {"guest": 0.62, "nearest_neighbours": [{"element": "Zn", "count": 4, "mean_charge": 0.68, "in_the_perfect_crystal": 0.93}, {"element": "Se", "count": 1, "mean_charge": -0.87, "in_the_perfect_crystal": -0.84}, {"element": "S", "count": 3, "mean_charge": -1.02, "in_the_perfect_crystal": -0.97}]}}}, "second_code": {"method": "Our DFT code repeated the stable states in r²SCAN as single points on VASP's structures and spins, with its own PAW files and its own energies of the elements. It then searched each for a lower electronic state, with the spin free and the atoms held. The structures, the band edges, any change in a larger supercell and any hydrogen-like estimate are taken from the first calculation, so those aren't checked.", "levels_above_valence_band": {"(+4/+3)": {"VASP_eV": 0.06, "dft_eV": 0.08, "difference_as_percent_of_the_gap": 0.6}, "(+3/+2)": {"VASP_eV": 0.96, "dft_eV": 1.0, "difference_as_percent_of_the_gap": 1.1}, "(+2/+1)": {"VASP_eV": 1.7, "dft_eV": 1.74, "difference_as_percent_of_the_gap": 1.2}, "(+1/0)": {"VASP_eV": 2.45, "dft_eV": 2.47, "difference_as_percent_of_the_gap": 0.8}, "(0/−1)": {"VASP_eV": 2.74, "dft_eV": 2.73, "difference_as_percent_of_the_gap": -0.5}}, "formation_energy_from_the_elements_in_mid_gap": {"VASP_eV": 5.51, "dft_eV": 5.41, "difference_as_percent": -1.8}, "search_by_charge": {"+4": "It found no state more than 0.05 eV lower.", "+3": "It found no state more than 0.05 eV lower.", "+2": "It found no state more than 0.05 eV lower.", "+1": "It found no state more than 0.05 eV lower.", "0": "It found no state more than 0.05 eV lower.", "−1": "It found no state more than 0.05 eV lower."}}, "g0w0": {"method": "Our DFT code ran G₀W₀ from r²SCAN, without spin–orbit coupling, on the host's own cell, with a k-mesh of 3×3×3, and on the defect's closed shells, with the supercell's 48 sites and one k-point. A closed shell's quasiparticle gives the level with the atoms held, and our own code corrects that for the cell's size, taking its charge as a point. VASP's energy of the relaxation that follows is added where an electron leaves, and subtracted where one arrives. A level that takes several electrons at once is the mean of its steps. These levels weren't converged in the cell's size or checked against measurements, and a d or f level can depend strongly on the functional from which G₀W₀ starts.", "host's_gap_eV": 3.4, "levels": {"(+1/0)": {"r²SCAN's_level_as_percent_of_HSE06's_gap": 81, "G₀W₀'s_level_above_its_valence_band_eV": 2.69, "as_percent_of_its_gap": 79, "steps": [{"from_charge": 0, "to_charge": 1, "G₀W₀'s_level_with_the_atoms_held_eV": 1.46, "r²SCAN's_relaxation_energy_eV": 0.97, "change_in_a_larger_supercell_eV": 0.26}]}}}}, "HSE06": {"method": {"name": "HSE06 supercell at one k-point, with the atoms relaxed from where r²SCAN left them after a search in PBEsol, and from the structures that were supplied afterwards, and corrected for its size, with r²SCAN's changes of energy in a larger supercell of 96 atoms", "program": "Our DFT code, after the semilocal runs in VASP 6.6.1, with our own scripts for the search, the relaxations and the size correction", "known_error": "As it's run here, against 9 measured levels of interstitials (all in Si or Ge), this method was 0.13 eV off on average, or 12% of the gap (28% at worst), where guessing mid-gap is 26% off. Any that it didn't find in the gap (2) count as at its edge. That missed our pass mark, since it lacked over a fifth of the levels. It gave no value for 1 more. As it's run here, against 33 measured levels of 4d and 5d metals on a site (21 in Si or Ge), this method was 0.12 eV off on average, or 10% of the gap (32% at worst), and mostly too high, where guessing mid-gap is 26% off. Any that it didn't find in the gap (6) count as at its edge. That passed our mark. The tests of the method as it's run here weren't blind: the calculation, and our rules for which values count, were refined after results on those cases had been seen, though nothing was fitted to them."}, "values": {"host_band_gap_eV": 3.03, "stable_charges": [3, 2, 1, 0, -1], "transition_levels": [{"charges": "+3/+2", "above_valence_band_eV": 1.0, "below_conduction_band_eV": 2.03}, {"charges": "+2/+1", "above_valence_band_eV": 1.8, "below_conduction_band_eV": 1.24}, {"charges": "+1/0", "above_valence_band_eV": 2.72, "below_conduction_band_eV": 0.31}, {"charges": "0/-1", "above_valence_band_eV": 2.74, "below_conduction_band_eV": 0.29}], "capture_of_a_carrier": {"charge_before": 1, "captures": "hole", "zero_phonon_line_eV": 1.8, "relaxation_energy_eV": 0.3, "mean_phonon_energy_meV": 26, "huang_rhys_factor": 11.4, "classical_barrier_to_nonradiative_capture_eV": 1.85, "emission_peak_if_radiative_eV": 1.49, "emission_width_at_300_K_eV": 0.31}}}, "DD-RSH-CAM": {"method": {"name": "DD-RSH-CAM supercell at one k-point, with the atoms relaxed from where r²SCAN left them after a search in PBEsol, and from the structures that were supplied afterwards, and corrected for its size, with r²SCAN's changes of energy in a larger supercell of 96 atoms", "program": "Our DFT code, after the semilocal runs in VASP 6.6.1, with our own scripts for the search, the relaxations and the size correction", "known_error": "As it's run here, against 9 measured levels of interstitials (all in Si or Ge), this method was 0.23 eV off on average, or 20% of the gap (54% at worst), and mostly too high, where guessing mid-gap is 26% off. Any that it didn't find in the gap (2) count as at its edge. That missed our pass mark, since it lacked over a fifth of the levels. It gave no value for 1 more. As it's run here, against 31 measured levels of 4d and 5d metals on a site (21 in Si or Ge), this method was 0.17 eV off on average, or 13% of the gap (32% at worst), and mostly too high, where guessing mid-gap is 25% off. Any that it didn't find in the gap (6) count as at its edge. That passed our mark. It gave no value for 2 more. The tests of the method as it's run here weren't blind: the calculation, and our rules for which values count, were refined after results on those cases had been seen, though nothing was fitted to them."}, "values": {"host_band_gap_eV": 3.71, "stable_charges": [3, 2, 1, -1], "transition_levels": [{"charges": "+3/+2", "above_valence_band_eV": 1.44, "below_conduction_band_eV": 2.27}, {"charges": "+2/+1", "above_valence_band_eV": 2.25, "below_conduction_band_eV": 1.46}, {"charges": "+1/-1", "above_valence_band_eV": 3.28, "below_conduction_band_eV": 0.43}], "capture_of_a_carrier": {"charge_before": 1, "captures": "hole", "zero_phonon_line_eV": 2.25, "relaxation_energy_eV": 0.31, "mean_phonon_energy_meV": 27, "huang_rhys_factor": 11.2, "classical_barrier_to_nonradiative_capture_eV": 3.06, "emission_peak_if_radiative_eV": 1.94, "emission_width_at_300_K_eV": 0.31}}}}, "agreement": "The functionals r²SCAN, HSE06 and DD-RSH-CAM agree that this defect can turn positive (a donor level) or negative (an acceptor level), but not on its charges: in r²SCAN it is stable at a charge of +4, +3, +2, +1, 0 and −1; in HSE06 at +3, +2, +1, 0 and −1; in DD-RSH-CAM at +3, +2, +1 and −1. A level counts here however deep it is, and needn't dope the crystal. Of the levels that can be compared, (+1/0) differs most: r²SCAN and HSE06 put it 81% and 90% of the way up their gaps, and differ by 9% of the gap. These results aren't independent: they share the structures that were supplied, the hybrids otherwise start from r²SCAN's structures and spins, or from each other's, and try no other charge, and r²SCAN takes HSE06's band edges.", "formation_energy_from_the_elements_in_mid_gap": {"about": "The guest comes from its element at 0 K, and any atom that it replaces returns to its own, so no compound limits their chemical potentials. The Fermi level is in the middle of HSE06's gap, and each method has its own lowest charge there. The elements have r²SCAN's structures and magnetic orders in each method, but for weak moments and moves worth under 0.05 eV, and any change that r²SCAN found in a larger supercell is added in each. Unless it's noted otherwise, the r²SCAN and rev-vdW-DF2 values are VASP's, shifted by our DFT code's difference from it on single points in r²SCAN. The HSE06 value comes from the same code and supercells as its levels, with no dispersion forces. The rev-vdW-DF2 value comes from single points in VASP on r²SCAN's structures and spins, at each charge within 0.5 eV of the lowest in r²SCAN. HSE06's and rev-vdW-DF2's formation energies haven't been checked against measurements. HSE06's value rests on elemental W, and a hybrid is poorly suited to a metal with partly filled d bands.", "r²SCAN": {"program": "VASP, shifted towards our DFT code", "charge": 2, "energy_eV": 5.41}, "HSE06": {"program": "our DFT code", "charge": 2, "energy_eV": 5.32, "by_charge_with_fermi_level_at_valence_band_top_eV": {"+3": 1.28, "+2": 2.28, "+1": 4.08, "0": 6.8, "−1": 9.54}}, "rev-vdW-DF2": {"program": "VASP, shifted towards our DFT code", "charge": 2, "energy_eV": 5.49}, "agreement": {"on_the_sign": "they agree", "spread_eV": 0.17, "spread_as_percent_of_the_mean_size": 3}}, "explaining_quantities": {"about": "These are for the first supercell, and the charges that came out stable, except those whose energy is only an estimate. Each functional relaxes from the last one's structure, and stops once it's predicted to gain under 8 meV more (16 in r²SCAN, after its first step), so distances may be a few hundredths of an Å off its own minimum, or still the last one's. One k-point can split bonds that should be equal, by as much as 6% for a soft centre in a narrow gap, and so a splitting of that size doesn't show a real distortion. A guest's move off its site may be false too. Orbitals are Kohn–Sham ones at the supercell's one k-point, which misses the band edges, and count from that functional's own valence-band top with no correction for the cell's charge, so they aren't transition levels. The nearest atoms needn't all be bonded.", "host_band_edges_on_r²SCAN's_structure_with_the_mean_potentials_aligned": {"r²SCAN": {"valence_band_top_eV": 0.0, "conduction_band_bottom_eV": 2.4}, "HSE06": {"valence_band_top_eV": -0.42, "conduction_band_bottom_eV": 2.62}}, "host_static_permittivity_in_r²SCAN_principal_values": [8.8, 8.8, 8.8], "r²SCAN": {"moments_and_shares": "within VASP's atomic spheres", "by_charge": {"+4": {"no_atom_moved_in_this_functional": true, "nearest_atoms_Å": {"S": [2.29, 2.31, 2.33], "Se": [2.45]}, "largest_move_of_a_host_atom_Å": 2.88, "the_cell's_moment_μB": 2, "moment_on_the_guest_μB": 1.53, "highest_filled_orbital": {"eV": 0.1, "percent_on_the_guest": 61}, "lowest_empty_orbital": {"eV": 1.43, "percent_on_the_guest": 72}}, "+3": {"nearest_atoms_Å": {"S": [2.6, 2.6, 2.61, 2.61], "Se": [2.69, 2.7], "Zn": [2.72, 2.72, 2.74, 2.74]}, "largest_move_of_a_host_atom_Å": 0.36, "the_cell's_moment_μB": 3, "moment_on_the_guest_μB": 2.29, "highest_filled_orbital": {"eV": -0.05, "percent_on_the_guest": 56}, "lowest_empty_orbital": {"eV": 1.58, "percent_on_the_guest": 74}}, "+2": {"nearest_atoms_Å": {"S": [2.64, 2.66, 2.66, 2.7], "Zn": [2.65, 2.65, 2.71, 2.71], "Se": [2.68, 2.68]}, "largest_move_of_a_host_atom_Å": 0.32, "the_cell's_moment_μB": 2, "moment_on_the_guest_μB": 1.52, "highest_filled_orbital": {"eV": 1.27, "percent_on_the_guest": 72}, "lowest_empty_orbital": {"eV": 2.02, "percent_on_the_guest": 72}}, "+1": {"nearest_atoms_Å": {"Zn": [2.6, 2.62, 2.64, 2.65], "S": [2.64, 2.65, 2.73, 2.74], "Se": [2.73, 2.76]}, "largest_move_of_a_host_atom_Å": 0.26, "the_cell's_moment_μB": 1, "moment_on_the_guest_μB": 0.76, "highest_filled_orbital": {"eV": 1.73, "percent_on_the_guest": 69}, "lowest_empty_orbital": {"eV": 2.45, "percent_on_the_guest": 70}}, "0": {"nearest_atoms_Å": {"S": [2.38, 2.4, 2.42], "Zn": [2.59, 2.59, 2.62, 2.71], "Se": [2.73]}, "largest_move_of_a_host_atom_Å": 1.37, "the_cell's_moment_μB": 0, "highest_filled_orbital": {"eV": 1.15, "percent_on_the_guest": 55}, "lowest_empty_orbital": {"eV": 2.36, "percent_on_the_guest": 73}}, "-1": {"nearest_atoms_Å": {"S": [2.44, 2.44, 2.8], "Zn": [2.46, 2.64, 2.72, 2.74], "Se": [2.89]}, "largest_move_of_a_host_atom_Å": 1.51, "the_cell's_moment_μB": 3, "moment_on_the_guest_μB": 2.1, "highest_filled_orbital": {"eV": 1.82, "percent_on_the_guest": 68}, "lowest_empty_orbital": {"eV": 2.8, "percent_on_the_guest": 52}}}}, "HSE06": {"moments_and_shares": "Hirshfeld's and Voronoi's, in our DFT code", "by_charge": {"+3": {"nearest_atoms_Å": {"S": [2.57, 2.58, 2.58, 2.59], "Se": [2.68, 2.68], "Zn": [2.73, 2.73, 2.76, 2.76]}, "largest_move_of_a_host_atom_Å": 0.37, "the_cell's_moment_μB": 3, "moment_on_the_guest_μB": 2.15, "highest_filled_orbital": {"eV": -0.07, "percent_on_the_guest": 41}, "lowest_empty_orbital": {"eV": 2.4, "percent_on_the_guest": 53}}, "+2": {"nearest_atoms_Å": {"S": [2.6, 2.63, 2.63, 2.67], "Zn": [2.65, 2.66, 2.73, 2.74], "Se": [2.67, 2.67]}, "largest_move_of_a_host_atom_Å": 0.34, "the_cell's_moment_μB": 2, "moment_on_the_guest_μB": 1.43, "highest_filled_orbital": {"eV": 1.39, "percent_on_the_guest": 55}, "lowest_empty_orbital": {"eV": 2.91, "percent_on_the_guest": 51}}, "+1": {"nearest_atoms_Å": {"Zn": [2.6, 2.62, 2.66, 2.68], "S": [2.62, 2.64, 2.69, 2.7], "Se": [2.69, 2.74]}, "largest_move_of_a_host_atom_Å": 0.29, "the_cell's_moment_μB": 1, "moment_on_the_guest_μB": 0.72, "highest_filled_orbital": {"eV": 1.91, "percent_on_the_guest": 53}, "lowest_empty_orbital": {"eV": 3.37, "percent_on_the_guest": 50}}, "0": {"nearest_atoms_Å": {"S": [2.36, 2.37, 2.39], "Zn": [2.59, 2.59, 2.62, 2.72], "Se": [2.73]}, "largest_move_of_a_host_atom_Å": 1.34, "the_cell's_moment_μB": 0, "highest_filled_orbital": {"eV": 1.27, "percent_on_the_guest": 41}, "lowest_empty_orbital": {"eV": 3.2, "percent_on_the_guest": 48}}, "-1": {"nearest_atoms_Å": {"S": [2.42, 2.42, 2.78], "Zn": [2.49, 2.68, 2.75, 2.76], "Se": [2.86]}, "largest_move_of_a_host_atom_Å": 1.49, "the_cell's_moment_μB": 3, "moment_on_the_guest_μB": 2.05, "highest_filled_orbital": {"eV": 1.94, "percent_on_the_guest": 38}, "lowest_empty_orbital": {"eV": 3.65, "percent_on_the_guest": 30}}}}, "DD-RSH-CAM": {"moments_and_shares": "Hirshfeld's and Voronoi's, in our DFT code", "by_charge": {"+3": {"nearest_atoms_Å": {"S": [2.56, 2.56, 2.57, 2.57], "Se": [2.67, 2.67], "Zn": [2.75, 2.75, 2.78, 2.78]}, "largest_move_of_a_host_atom_Å": 0.39, "the_cell's_moment_μB": 3, "moment_on_the_guest_μB": 2.22, "highest_filled_orbital": {"eV": -0.18, "percent_on_the_guest": 36}, "lowest_empty_orbital": {"eV": 3.13, "percent_on_the_guest": 52}}, "+2": {"nearest_atoms_Å": {"S": [2.59, 2.61, 2.61, 2.65], "Se": [2.66, 2.66], "Zn": [2.67, 2.67, 2.75, 2.75]}, "largest_move_of_a_host_atom_Å": 0.35, "the_cell's_moment_μB": 2, "moment_on_the_guest_μB": 1.48, "highest_filled_orbital": {"eV": 1.53, "percent_on_the_guest": 56}, "lowest_empty_orbital": {"eV": 3.64, "percent_on_the_guest": 50}}, "+1": {"nearest_atoms_Å": {"S": [2.6, 2.62, 2.67, 2.67], "Zn": [2.61, 2.63, 2.68, 2.69], "Se": [2.68, 2.73]}, "largest_move_of_a_host_atom_Å": 0.31, "the_cell's_moment_μB": 1, "moment_on_the_guest_μB": 0.74, "highest_filled_orbital": {"eV": 2.05, "percent_on_the_guest": 54}, "lowest_empty_orbital": {"eV": 4.12, "percent_on_the_guest": 49}}, "-1": {"nearest_atoms_Å": {"S": [2.42, 2.42, 2.78], "Zn": [2.5, 2.72, 2.77, 2.78], "Se": [2.87]}, "largest_move_of_a_host_atom_Å": 1.47, "the_cell's_moment_μB": 3, "moment_on_the_guest_μB": 2.14, "highest_filled_orbital": {"eV": 2.24, "percent_on_the_guest": 39}, "lowest_empty_orbital": {"eV": 4.42, "percent_on_the_guest": 28}}}}}, "structure": {"host": {"relaxed_in": "r²SCAN", "relaxed_by": "our DFT code", "cell": {"a": 5.459}, "sites": [["Zn", "4e", 0.2564, 0.2564, 0.2564], ["Se", "1a", 0, 0, 0], ["S", "3c", 0, 0.5, 0.5]], "starting_structure": "an ordered model of a disordered alloy, made by putting other elements into a structure from the Materials Project or the Crystallography Open Database and relaxing it with the learned potential PET-OMat"}, "defect_in_r²SCAN": {"supercell_vectors_Å": [[-5.459, -5.459, 5.459], [-5.459, 5.459, 5.459], [-5.459, 0.0, -10.918]], "the_16_nearest_atoms_from_the_guest_by_charge_Å": {"+4": [["S", 1.3, -1.39, 1.26], ["S", -1.41, 1.32, 1.26], ["S", 1.26, 1.29, -1.47], ["Se", -1.43, -1.39, -1.44], ["Zn", -0.05, -0.01, -2.97], ["Zn", 2.7, 0.08, 2.62], ["Zn", 0.07, 2.7, 2.64], ["Zn", -2.79, 2.58, -0.24], ["Zn", -2.88, -0.06, 2.64], ["Zn", -0.05, -2.86, 2.66], ["Zn", 2.7, -2.87, -0.13], ["Zn", 2.78, 2.82, 0.08], ["Zn", -2.97, -2.94, 0.03], ["Zn", 2.9, -0.13, -3.01], ["Zn", 0.03, -2.97, -2.95], ["Zn", -0.18, 2.91, -3.02]], "+3": [["S", 0.0, -2.6, 0.01], ["S", -0.03, 0.02, -2.6], ["S", 0.05, 0.03, 2.61], ["S", 0.0, 2.61, 0.0], ["Se", 2.69, 0.03, 0.01], ["Se", -2.7, 0.03, -0.01], ["Zn", 1.53, 1.6, -1.58], ["Zn", -1.54, 1.58, 1.59], ["Zn", -1.58, -1.58, -1.58], ["Zn", 1.58, -1.58, 1.59], ["Zn", 1.32, -1.36, -4.06], ["Zn", -1.3, -1.36, 4.07], ["Zn", 1.31, -4.09, -1.37], ["Zn", 1.38, 4.05, 1.43], ["Zn", -1.38, 4.05, -1.43], ["Zn", -1.31, -4.09, 1.4]], "+2": [["S", 0.0, -2.64, 0.0], ["Zn", -1.45, 1.58, 1.55], ["Zn", 1.45, 1.58, -1.56], ["S", 0.04, -0.01, 2.66], ["S", -0.03, 0.0, -2.66], ["Se", -2.68, -0.01, -0.02], ["Se", 2.68, -0.01, 0.02], ["S", 0.0, 2.7, 0.0], ["Zn", -1.51, -1.59, -1.59], ["Zn", 1.51, -1.58, 1.6], ["Zn", 1.32, -1.38, -4.06], ["Zn", -1.31, -1.39, 4.06], ["Zn", 1.3, -4.08, -1.38], ["Zn", -1.29, -4.08, 1.38], ["Zn", -1.35, 4.06, -1.44], ["Zn", 1.36, 4.05, 1.43]], "+1": [["Zn", -1.46, 1.57, 1.47], ["Zn", -1.48, -1.57, -1.48], ["S", -0.01, 0.03, -2.64], ["Zn", 1.49, -1.58, 1.5], ["Zn", 1.48, 1.59, -1.51], ["S", 0.06, 0.01, 2.65], ["Se", 2.73, 0.02, 0.0], ["S", 0.02, 2.73, -0.02], ["S", 0.03, -2.74, 0.0], ["Se", -2.76, 0.01, -0.02], ["Zn", -1.27, -1.38, 4.02], ["Zn", 1.29, -1.37, -4.02], ["Zn", -1.35, 1.42, -4.03], ["Zn", 1.36, 1.43, 4.03], ["Zn", -1.35, 4.06, -1.4], ["Zn", 1.37, 4.06, 1.4]], "0": [["S", 2.01, 0.88, 0.92], ["S", -0.98, 0.86, -2.02], ["S", -1.01, -2.0, 0.9], ["Zn", 0.07, 2.58, -0.1], ["Zn", 0.08, -0.13, 2.59], ["Zn", -2.6, -0.18, -0.18], ["Zn", -1.61, 1.53, 1.55], ["Se", 1.54, -1.59, -1.59], ["Zn", 0.34, -3.37, -0.4], ["Zn", 3.35, -0.43, -0.42], ["Zn", 0.35, -0.44, -3.39], ["S", -3.99, 1.09, 1.12], ["S", -1.23, 1.14, 3.96], ["S", -1.23, 3.96, 1.18], ["Se", 1.6, 3.7, -1.66], ["Se", 1.62, -1.66, 3.69]], "-1": [["S", 1.88, 0.43, 1.49], ["S", -1.47, 0.43, -1.89], ["Zn", 0.06, 2.46, -0.08], ["Zn", -1.63, 1.33, 1.6], ["Zn", -0.01, -0.63, 2.65], ["Zn", -2.66, -0.66, -0.05], ["S", -1.25, -2.19, 1.21], ["Se", 1.5, -1.95, -1.51], ["Zn", 3.05, -0.7, -0.15], ["Zn", 0.13, -0.71, -3.08], ["Zn", 0.14, -3.44, -0.17], ["S", -1.32, 3.76, 1.3], ["Se", 1.54, 3.6, -1.57], ["S", -4.01, 0.78, 1.18], ["S", -1.25, 0.8, 3.99], ["Zn", 2.98, 2.12, 2.58]]}}}, "notes": {"on all the methods": ["Charges from +6 to −4 were calculated, in a supercell of 48 atoms whose images lie 9.5 Å apart. There, at one mean-value k-point, away from Γ, VASP relaxed 203 defect structures with PBEsol, and then, with r²SCAN, the best at each charge that the defect held. A relaxation stops, often at its first step in the second functional, once it is predicted to gain under 4 meV more in the first or 8 meV in the second (16 after its first step), and that gain is counted. One that runs out of steps may have up to 50 meV left. The size correction (after Kumagai and Oba) uses a static permittivity of 8.8. Of the structures in PBEsol, 120 began from random places, at charges of +3, +2, +1, 0 and −1. An earlier best structure at each such charge was also relaxed further in PBEsol, towards a tolerance of 0.2 meV. Where PBEsol left other forms near the best there, the lowest few were relaxed in r²SCAN too. Last, 16 in PBEsol began from the best structure of a nearby charge. That stage found no clearly lower state that is counted. Since the first supercell's size can decide between close structures, two more of them, at charges of +2 and +1, were relaxed in r²SCAN in a larger one too. No clearly lower state came of that. After all that, one more structure was supplied, since other runs of ours suggested a lower state or a further stable charge. At +4 there was one that we had reached by relaxations, at this charge or others, from a structure that our searches by DFT had found for another guest in this crystal. That one was relaxed in r²SCAN in the first supercell and, if it was sound there, in the larger one, which decides. That lowered r²SCAN's own state by 0.74 eV at +4. Each form that we had reached so was also tried in PBEsol at any nearby charge where it seemed promising, and only the best were supplied.", "But for what was supplied, only its likeliest places and some random ones were calculated, so a lower one may have been missed.", "A guest that takes a host atom's site, and leaves that atom between the others, can count as this defect too, but the search often misses such forms. The values aren't compared with those of the two as separate defects, which may cost less.", "Only the nearest neighbours are listed, so longer bonds may be left out.", "Every value leaves out spin–orbit coupling, which in r²SCAN narrows the host's gap by 0.05 eV (2%). It is strong in the 5d shell of W, so any level or spin that involves that shell is less sure.", "The host was relaxed with its symmetry kept. On a coarser k-mesh that both codes took, VASP's gap with the supercell's PAW files differs from our DFT code's in HSE06 by −0.020 eV (−0.7%), and in DD-RSH-CAM by −0.018 eV (−0.5%).", "DD-RSH-CAM's share of exact exchange comes from the electronic permittivity in r²SCAN, and wasn't made self-consistent. Fitted to the screening in the random-phase approximation on r²SCAN's bands, its inverse range is 1.28 Å⁻¹.", "The search can still miss a lower structure. In 91 settled defects of a random sample, twelve further random starting structures at each charge that they held lowered the least energy at some Fermi level by over 0.1 eV in 11, in r²SCAN's first supercell. The median of those falls was 0.4 eV (17% of the gap), and the largest 1.9 eV. Counting unstable charges too, 27 of 424 states fell by over 0.1 eV. This record's search had one more round than was tested there, and how often that still misses a structure wasn't measured.", "To scale any error here, 0.1 eV is 3.3% of this crystal's gap in HSE06. The tests and other runs of ours that the methods' notes cite mostly used earlier builds of the programs."], "on r²SCAN": ["Aligned by the mean electrostatic potential, HSE06's valence-band top lies 0.42 eV below r²SCAN's, and its conduction-band bottom 0.22 eV above r²SCAN's, whose gap is 2.40 eV with the supercell's settings. Unless it is said below, a deep level stays put while those edges move, so its depth changes by that edge's shift.", "With r²SCAN, VASP also relaxed the states that are stable or nearly so in a larger supercell, of 96 atoms whose images lie 13.4 Å apart, and corrected them likewise. That changed their energies by −0.20 eV at +4, +0.03 eV at +3, +0.02 eV at +2, −0.05 eV at +1, +0.21 eV at 0 and +0.12 eV at −1. The results include those changes, while the structures and the relaxation that follows a capture are the first cell's. Any other charge takes the change of the nearest one that was repeated. Counting from the valence-band top, the first cell alone gave (+3/+2) at 0.98 eV; (+2/+1) at 1.76 eV; (+1/0) at 2.18 eV; (0/−1) at 2.84 eV. A still larger cell might move (+4/+3) and (+1/0) by up to as much again, either way.", "At a charge of +4, with two unpaired electrons and 88% of the atoms' spin on one W, it has 3 S at 2.29 to 2.33 Å and 1 Se at 2.45 Å, and one Zn atom has moved 2.9 Å away from it. At a charge of +3, with three unpaired electrons and 87% of the atoms' spin on one W, it has 4 S at 2.60 Å, 2 Se at 2.70 Å and 4 Zn at 2.73 Å. At a charge of +2, with two unpaired electrons and 86% of the atoms' spin on one W, it has 4 S at 2.64 to 2.70 Å, 4 Zn at 2.65 to 2.71 Å and 2 Se at 2.68 Å. At a charge of +1, with one unpaired electron and 85% of the atoms' spin on one W, it has 4 Zn at 2.60 to 2.65 Å, 4 S at 2.64 to 2.74 Å and 2 Se at 2.73 to 2.76 Å. At a charge of 0, it has 3 S at 2.38 to 2.42 Å, 4 Zn at 2.59 to 2.71 Å and 1 Se at 2.73 Å, and one Zn atom has moved 1.4 Å towards it.", "At a charge of −2 it or the atoms near it can rearrange, but the best such structure that was found misses being stable by 0.65 eV where it comes nearest: it has 3 S at 2.46 to 2.53 Å, 5 Zn at 2.50 to 2.67 Å and 1 Se at 2.85 Å, and 2 Zn atoms have moved 1.4 to 1.6 Å off their sites.", "At a charge of +1 the defect can capture a hole from the valence-band top, which frees 1.70 eV. The atoms then move, by 2.4 amu^½ Å in mass-weighted distance, and give 0.31 eV to phonons, so the emission peaks at 1.39 eV. Of that relaxation, 0.12 eV is the correction for the cell's size, mostly for the ions' polarisation beyond it. The motion and its forces are only those within the cell. By the forces that set off that motion, the phonons' mean energy is 26 meV, and so the Huang–Rhys factor is 12. That makes the band 0.21 eV wide at half its height in the cold, and 0.31 eV at 300 K. The two states' parabolas cross 1.5 eV up, which is the classical barrier to capture without light. Any error in HSE06's gap passes into these energies. Stiff modes rule the phonons' mean energy, so the Huang–Rhys factor is a lower bound. This isn't the light of a transition within W's own d or f shells, which wasn't calculated. In our tests of an earlier version of this method in GaN, emission peaks were 0.15 to 0.9 eV too low, or 4 to 26% of its gap.", "At a charge of −3 and −4 at least one starting structure didn't settle, or moved atoms too far out for this cell, and is left out. Where W has a partly filled d or f shell, its levels are less sure, since r²SCAN misplaces such a shell. That near the valence-band top, and at so high a charge, (+4/+3) may not lie in the gap at all, given the error of the correction for the cell's size.", "With the Fermi level at the valence-band top, the formation energy is 4.13 eV at a charge of +6, 2.97 eV at +5, 16.66 eV at −3 and 20.43 eV at −4. By these runs those charges are never stable, and in a larger cell the defect may not keep them.", "The size correction reaches 3.6 eV in the first supercell, so the energy at a charge of +4 and +3 is less sure. The level (+4/+3) lies inside r²SCAN's own valence band, and would leave the gap if it moved with that edge to HSE06's. Its structure at a charge of −1 isn't described here, and may differ by bonds that are broken or made. HSE06 often makes so wide a gap too narrow, by a few tenths of an eV or, in the widest, by over 2 eV, so levels may lie further from one edge or both than is given, and one just inside the true gap may be missed. The edges' error also passes into the formation energies of charged states, and of those with a shallow or localised carrier.", "The chemical potentials rest on energies at 0 K in r²SCAN, by our DFT code, of the elements, the host and any competing phases, each relaxed within its symmetry and searched for lower magnetic states in small cells. Those phases were picked from lists of known and predicted crystals by earlier calculations and learned potentials' estimates, so one may have been missed. Unmeasured cells that seem to be only the host with a little of the guest weren't counted.", "At a charge of +4 it has in effect taken one Zn's site in the first supercell, so the atom without a site is the host's."], "on HSE06": ["Our DFT code then relaxed the perfect cell and 13 of the defect's structures in HSE06, on the same lattice. The perfect cell's atoms hardly moved. The valence-band top and the gap of 3.03 eV are HSE06's by our DFT code for the crystal's own cell, whose atoms were relaxed likewise, but on a k-mesh and with its symmetry kept. That hardly changed the gap.", "At each structure's end our DFT code searched for a lower electronic state, with the net spin free. The atoms were held in that search, so it can miss a state that is lower only once they have moved. For the states that count it found none more than 0.03 eV lower.", "Last, this hybrid relaxed the defect straight from each supplied structure. At +4 that gave the state that counts, whose gain on relaxing is from there.", "With r²SCAN, VASP also relaxed the states that are stable or nearly so in a larger supercell, of 96 atoms whose images lie 13.4 Å apart, and corrected them likewise. That changed their energies by −0.20 eV at +4, +0.03 eV at +3, +0.02 eV at +2, −0.05 eV at +1, +0.21 eV at 0 and +0.12 eV at −1. HSE06 wasn't run in that cell, and its energies at those charges are given the same changes. A still larger cell might move a level by up to as much again, either way. Any other charge takes the change of the nearest one that was repeated.", "As the Fermi level rises through the gap, the defect's charge goes from +3 to +2, then +1, then 0, then −1. (+3/+2) lies 1.00 eV above the valence-band top and 2.03 eV below the conduction-band bottom. (+2/+1) lies 1.80 eV above the valence-band top and 1.24 eV below the conduction-band bottom. (+1/0) lies 2.72 eV above the valence-band top and 0.31 eV below the conduction-band bottom. (0/−1) lies 2.74 eV above the valence-band top and 0.29 eV below the conduction-band bottom.", "Counting from the valence-band top, the study from r²SCAN's energies, in the same gap, has (+4/+3) at 0.06 eV; (+3/+2) at 0.97 eV; (+2/+1) at 1.70 eV; (+1/0) at 2.45 eV; (0/−1) at 2.74 eV.", "At a charge of +3, with three unpaired electrons and 72% of the atoms' spin on one W, it has 4 S at 2.58 Å, 2 Se at 2.68 Å and 4 Zn at 2.75 Å. At a charge of +2, with two unpaired electrons and 72% of the atoms' spin on one W, it has 4 S at 2.60 to 2.67 Å, 4 Zn at 2.65 to 2.74 Å and 2 Se at 2.67 Å. At a charge of +1, with one unpaired electron and 71% of the atoms' spin on one W, it has 4 Zn at 2.60 to 2.68 Å, 4 S at 2.62 to 2.70 Å and 2 Se at 2.69 to 2.74 Å. At a charge of 0, it has 3 S at 2.36 to 2.39 Å, 4 Zn at 2.59 to 2.72 Å and 1 Se at 2.73 Å, and one Zn atom has moved 1.3 Å towards it. At a charge of −1, with three unpaired electrons and 68% of the atoms' spin on one W, it has 3 S at 2.42 to 2.78 Å, 4 Zn at 2.49 to 2.76 Å and 1 Se at 2.86 Å, and one Zn atom has moved 1.5 Å towards it.", "At a charge of −2 it can rearrange, but the best such structure that was found misses being stable by 0.80 eV where it comes nearest: it has 3 S at 2.44 to 2.50 Å, 5 Zn at 2.51 to 2.68 Å and 1 Se at 2.83 Å, and 2 Zn atoms have moved 1.4 to 1.5 Å off their sites.", "The defect's own relaxation in HSE06 gained 0.02 eV at +6, 0.02 eV at +5, 0.00 eV at +4, 0.02 eV at +3, 0.02 eV at +2, 0.03 eV at +1, 0.02 eV at 0, 0.02 eV at −1, 0.03 eV at −2, 0.03 eV at −3 and 0.04 eV at −4.", "At a charge of +1 the defect can capture a hole from the valence-band top, which frees 1.80 eV. The atoms then move, by 2.3 amu^½ Å in mass-weighted distance, and give 0.30 eV to phonons, so the emission peaks at 1.49 eV. Of that relaxation, 0.13 eV is the correction for the cell's size, mostly for the ions' polarisation beyond it. The motion and its forces are only those within the cell. By the forces that set off that motion, the phonons' mean energy is 26 meV, and so the Huang–Rhys factor is 11. That makes the band 0.21 eV wide at half its height in the cold, and 0.31 eV at 300 K. The two states' parabolas cross 1.8 eV up, which is the classical barrier to capture without light. Any error in HSE06's gap passes into these energies. Stiff modes rule the phonons' mean energy, so the Huang–Rhys factor is a lower bound. This isn't the light of a transition within W's own d or f shells, which wasn't calculated. This hybrid's light, as it's calculated here, wasn't checked against measurement.", "At a charge of −3 and −4 at least one starting structure didn't settle, or moved atoms too far out for this cell, and is left out. Where W has a partly filled d or f shell, its levels are less sure, since its starting structures and spins come mostly from semilocal functionals, and a hybrid too can misplace such a shell.", "The charge 0 is stable by only 0.01 eV, which is within this method's error, so it may not be stable at all. HSE06 often makes so wide a gap too narrow, by a few tenths of an eV or, in the widest, by over 2 eV, so levels may lie further from one edge or both than is given, and one just inside the true gap may be missed."], "on DD-RSH-CAM": ["Our DFT code then relaxed the perfect cell and 14 of the defect's structures in DD-RSH-CAM, on the same lattice. The perfect cell's atoms hardly moved. The valence-band top and the gap of 3.71 eV are DD-RSH-CAM's by our DFT code for the crystal's own cell, whose atoms were relaxed likewise, but on a k-mesh and with its symmetry kept. That widened the gap by 0.01 eV. DD-RSH-CAM's share of exact exchange falls from 100% at short range to 18% at long range, which is the inverse of the crystal's electronic permittivity, and is half way between at 0.4 Å.", "At each structure's end our DFT code searched for a lower electronic state, with the net spin free. The atoms were held in that search, so it can miss a state that is lower only once they have moved. For the states that count it found none more than 0.03 eV lower.", "Last, this hybrid relaxed the defect straight from each supplied structure. At +4 that gave the state that counts, whose gain on relaxing is from there.", "With r²SCAN, VASP also relaxed the states that are stable or nearly so in a larger supercell, of 96 atoms whose images lie 13.4 Å apart, and corrected them likewise. That changed their energies by −0.20 eV at +4, +0.03 eV at +3, +0.02 eV at +2, −0.05 eV at +1, +0.21 eV at 0 and +0.12 eV at −1. DD-RSH-CAM wasn't run in that cell, and its energies at those charges are given the same changes. A still larger cell might move a level by up to as much again, either way. Any other charge takes the change of the nearest one that was repeated.", "As the Fermi level rises through the gap, the defect's charge goes from +3 to +2, then +1, then −1. (+3/+2) lies 1.44 eV above the valence-band top and 2.27 eV below the conduction-band bottom. (+2/+1) lies 2.25 eV above the valence-band top and 1.46 eV below the conduction-band bottom. (+1/−1) lies 3.28 eV above the valence-band top and 0.43 eV below the conduction-band bottom. It takes more than one electron at once (negative U), and there the charge 0 lies 0.23 eV higher.", "Counting from the valence-band top, the study from r²SCAN's energies, in HSE06's gap of 3.0 eV, has (+4/+3) at 0.06 eV; (+3/+2) at 0.97 eV; (+2/+1) at 1.70 eV; (+1/0) at 2.45 eV; (0/−1) at 2.74 eV. That puts (+4/+3) 2.97 eV, (+3/+2) 2.07 eV, (+2/+1) 1.34 eV, (+1/0) 0.59 eV and (0/−1) 0.29 eV below HSE06's conduction-band bottom.", "At a charge of +3, with three unpaired electrons and 74% of the atoms' spin on one W, it has 4 S at 2.57 Å, 2 Se at 2.67 Å and 4 Zn at 2.76 Å. At a charge of +2, with two unpaired electrons and 74% of the atoms' spin on one W, it has 4 S at 2.59 to 2.65 Å, 2 Se at 2.66 Å and 4 Zn at 2.67 to 2.75 Å. At a charge of +1, with one unpaired electron and 73% of the atoms' spin on one W, it has 4 S at 2.60 to 2.67 Å, 4 Zn at 2.61 to 2.69 Å and 2 Se at 2.68 to 2.73 Å. At a charge of −1, with three unpaired electrons and 71% of the atoms' spin on one W, it has 3 S at 2.42 to 2.78 Å, 4 Zn at 2.50 to 2.78 Å and 1 Se at 2.87 Å, and one Zn atom has moved 1.5 Å towards it.", "At a charge of 0 it can rearrange, but the best such structure that was found misses being stable by 0.23 eV where it comes nearest: it has 3 S at 2.36 to 2.38 Å, 4 Zn at 2.60 to 2.78 Å and 1 Se at 2.74 Å, and one Zn atom has moved 1.3 Å towards it.", "The defect's own relaxation in DD-RSH-CAM gained 0.05 eV at +6, 0.03 eV at +5, 0.01 eV at +4, 0.07 eV at +3, 0.06 eV at +2, 0.07 eV at +1, 0.06 eV at 0, 0.06 eV at −1, 0.08 eV at −2, 0.09 eV at −3 and 0.10 eV at −4.", "At a charge of +1 the defect can capture a hole from the valence-band top, which frees 2.25 eV. The atoms then move, by 2.3 amu^½ Å in mass-weighted distance, and give 0.31 eV to phonons, so the emission peaks at 1.94 eV. Of that relaxation, 0.13 eV is the correction for the cell's size, mostly for the ions' polarisation beyond it. The motion and its forces are only those within the cell. By the forces that set off that motion, the phonons' mean energy is 27 meV, and so the Huang–Rhys factor is 11. That makes the band 0.22 eV wide at half its height in the cold, and 0.31 eV at 300 K. The two states' parabolas cross 3.1 eV up, which is the classical barrier to capture without light. Any error in DD-RSH-CAM's gap passes into these energies. Stiff modes rule the phonons' mean energy, so the Huang–Rhys factor is a lower bound. This isn't the light of a transition within W's own d or f shells, which wasn't calculated. This hybrid's light, as it's calculated here, wasn't checked against measurement.", "At a charge of −3 and −4 at least one starting structure didn't settle, or moved atoms too far out for this cell, and is left out. Where W has a partly filled d or f shell, its levels are less sure, since its starting structures and spins come mostly from semilocal functionals, and a hybrid too can misplace such a shell."]}, "run_times": ["HSE06 single point, with a search for lower states, in our DFT code, 2 runs (48 to 49 atoms): 123 to 1,556 s each on 8 vCPUs (AMD EPYC, Intel Xeon).", "HSE06 relaxation, with a search for lower states, in our DFT code, 13 runs (48 to 49 atoms): 52 to 1,329 s each on 8 vCPUs (AMD EPYC, Intel Xeon).", "HSE06 band edges of the host in our DFT code, 2 runs (8 atoms): 10 s each on 16 vCPUs (Intel Xeon).", "HSE06 relaxation of the host's own cell in our DFT code (8 atoms): 12 s on 8 vCPUs (AMD EPYC).", "DD-RSH-CAM single point, with a search for lower states, in our DFT code, 2 runs (48 to 49 atoms): 678 to 734 s each on 8 vCPUs (AMD EPYC, Intel Xeon).", "DD-RSH-CAM relaxation, with a search for lower states, in our DFT code, 14 runs (48 to 49 atoms): 73 to 1,721 s each on 8 vCPUs (AMD EPYC, Intel Xeon).", "DD-RSH-CAM band edges of the host in our DFT code, 2 runs (8 atoms): 15 to 16 s each on 16 vCPUs (AMD EPYC, Intel Xeon).", "DD-RSH-CAM relaxation of the host's own cell in our DFT code (8 atoms): 11 s on 8 vCPUs (AMD EPYC).", "HSE06 relaxation, with a search for lower states, in our DFT code (49 atoms): 17 s on one H100.", "DD-RSH-CAM relaxation, with a search for lower states, in our DFT code (49 atoms): 43 s on one H100.", "HSE06 single point of a reference in our DFT code (1 atoms): 14 s on 8 vCPUs (AMD EPYC).", "r²SCAN single point, with a search for lower states, in our DFT code, 7 runs (48 to 49 atoms): 29 to 180 s each on 8 vCPUs (AMD EPYC, Intel Xeon).", "r²SCAN single point of a reference in our DFT code (1 atoms): 8 s on 8 vCPUs (Intel Xeon).", "G₀W₀ of the host in our DFT code (8 atoms): 8 s on 16 vCPUs (AMD EPYC).", "G₀W₀ of a doped supercell in our DFT code (49 atoms): 36 s on 16 vCPUs (AMD EPYC)."]}